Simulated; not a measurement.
{"formula": "SrCaCuGe2Si", "space_group": "Fmmm", "property": "plasma frequency and Fermi velocity", "method": {"name": "r²SCAN", "program": "The DFT code and BoltzTraP2 26.3.1", "known_error": "In our tests on 28 metals, its plasma frequencies missed the measured ones by 13% in the median and were mostly too high, most of all in the magnets Fe and FeSn, at 1.7 and 2.6 times the measured."}, "notes": ["BoltzTraP2 interpolated the bands from 152 irreducible k-points. The sums over the Fermi surface are at 300 K, without spin–orbit coupling. The plasma frequency is Drude's, unscreened. All electrons are taken to have one mean free path λ, which isn't calculated. Correlations that make electrons heavier are left out."], "structure": {"cell": {"a": 8.247, "b": 9.026, "c": 14.378}, "sites": [["Sr", "8f", 0.25, 0.25, 0.25], ["Ca", "8h", 0, 0.2432, 0], ["Cu", "8i", 0, 0, 0.329], ["Ge", "16n", 0.244, 0, 0.4152], ["Si", "8i", 0, 0, 0.1673]], "relaxed_in": "r²SCAN", "starting_structure": "a calculated one from the Open Quantum Materials Database"}, "values": {"plasma_frequency_eV": 1.8, "rms_fermi_velocity_1e5_m_per_s": 4.47, "resistivity_times_mean_free_path_1e-16_ohm_m2": 69.9, "lowest_plasma_frequency_eV": 1.4, "highest_plasma_frequency_eV": 2.11, "resistivity_times_mean_free_path_along_best_axis_1e-16_ohm_m2": 52.4, "resistivity_times_mean_free_path_along_worst_axis_1e-16_ohm_m2": 118}, "ground_state": {"method": "r²SCAN", "program": "dft", "energy_above_hull_meV_per_atom": 27, "magnetic_order": "none"}, "notes_on_the_results": {"notes": ["The plasma frequency is 2.11 eV along a, 1.82 along c and 1.40 along b, with a root mean square of 1.80. On their own k-mesh, these sums have 0.14 states per eV and atom at the Fermi level.", "The resistivity times λ is 52.4 × 10⁻¹⁶ Ω m² along a, 65.0 along c and 118 along b, with a harmonic mean of 69.9."]}, "run_times": {"this_property": ["r²SCAN single point with band energies, 3 runs (12 atoms, 189 k-points): from 14 s (bands at 62 k-points) to 29 s (bands at 152 k-points) on 16 vCPUs, summing to 65 s.", "BoltzTraP2, band interpolation and Boltzmann transport, 2 runs (12 atoms, 5 bands): 3 s (62 irreducible k-points) and 4 s (152 irreducible k-points) on 4 vCPUs (AMD EPYC).", "Together these used 18 vCPU-minutes."]}}